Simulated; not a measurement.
{"step": "Al(hfac)* → Al* + hfac*", "abbreviations": {"hfac": "hexafluoroacetylacetonate, C5HO2F6"}, "face": "Rh(100)", "about": "Part of a network of reactions for the thermal atomic layer deposition of Rh on itself. The slab was cut from the crystal at rev-vdW-DF2's lattice (a = 3.811 Å), and is 7.6 Å thick, with its lowest 60% of atoms held. In rev-vdW-DF2 its surface energy is 14% above that of the lowest face that was tried, (111). In rev-vdW-DF2's tests of this slab with Cl, CO and an adatom, a finer k-mesh than the energies' moved an energy of adsorption by up to 0.01 eV (0.6%), a wider cell (where the site was the same) by 0.007 eV (0.4%), and more held layers by 0.02 eV (1.1%), where the percentages are of those energies' mean size.", "method": "Plane-wave PAW DFT in our DFT code. rev-vdW-DF2 made the structures and vibrations, from starts that learned potentials proposed, and r²SCAN+rVV10, optB88-vdW and RPBE are single points on those structures. optB88-vdW is close kin to rev-vdW-DF2, so their agreement shows little, and RPBE has no dispersion, so it binds large fragments too weakly. A star marks what is adsorbed. Each fragment is alone in its cell on a clean face, where a film that grows is crowded and rough. Energies are electronic, with no zero-point energy unless they say so. The slab is Rh125, with its lowest 75 atoms held, in a cell of 1.82 nm² by 25 Å, with a dipole correction. Its k-mesh is 2×2 shifted for structures and 3×3 shifted for energies, which are extrapolated from a Gaussian smearing of 0.2 eV. Each energy had a search for lower electronic states. rev-vdW-DF2's also tested for a magnet, and the other methods have spin only where it found one. Wavenumbers are with the slab held still, so by the reduced mass the stretch of a bond to one of its atoms is too low, by up to about half where that atom is much the lighter. Reactants and products are each at their lowest found, and apart, from runs that aren't among those timed here. Atoms count as bonded within 1.22 times the sum of their covalent radii plus 0.1 Å, and hollows of different stacking aren't told apart.", "search": "The learned potential PET-MAD began 32 scans, and refined the lowest, which it also tried at 24 other places. Another learned potential climbed from 32 copies of the lowest tops. DFT tried 2 of the lowest paths, and a lower one may exist. Moves between sites and conformers are taken to be faster than the step. One calculator jumped between all these structures, which is the likely cause of any warning on its trajectory's energy.", "known_errors": ["Against 15 barriers of small molecules on Ru, Rh, Ir and NiAl, derived from measurements (three are those of functionals that match molecular beams, one of them RPBE), the mean absolute error was 0.41 eV (46% of the mean size) in rev-vdW-DF2, 0.50 (55%) in r²SCAN+rVV10, 0.35 (39%) in optB88-vdW and 0.16 (18%) in RPBE. On average rev-vdW-DF2 put the 7 from the gas 0.56 eV (77%) too low, the 5 splittings on the surface 0.29 eV (31%) too low and the 3 recombinations 0.28 eV (22%) too high. In rev-vdW-DF2, 29 differences between them of over 0.2 eV (0.87 on average) were 58% off, and 86% had the right sign. So rev-vdW-DF2 missed our pass mark (0.2 eV and 25%, with differences under 50% off and 85% right in sign). RPBE met it. Trends between faces are barely tested. No measured case had a halogen, a precursor or a large ligand, or was on Mo or a silicide.", "In all 26 whole reactions that were checked against tabulated enthalpies (of metal halides, carbonyls and RuO₄), all four methods put the way from the gaseous precursor to the film too far uphill, by a mean 1.6 to 1.9 eV a molecule (47% to 57% of the mean size). Their spread doesn't show this error, and how it's shared among the steps is unknown.", "A random 162 steps were searched again on PET-MAD alone, about three times as hard and from another seed. In rev-vdW-DF2 its top was over 0.1 eV lower (about 14% of a typical barrier) in 24, and that much higher in 11. Only 10 of the lower ones were converged saddles that lead to the products, and those were at most 0.5 eV lower.", "As a test of the program alone, VASP made r²SCAN+rVV10 single points on the same structures for 1099 steps of smaller fragments without spin. Its barriers differed from our DFT code's by a mean 0.004 eV (0.6% of their mean size), and by at most 0.03."], "outcome": "The top is a saddle that was converged on DFT's forces, with a negative curvature along its mode. DFT relaxations from its two sides gave the structures before and after it. Those could stop at 0.05 eV/Å, so either may be a shelf and no true minimum.", "top_above_the_reactants_eV": {"r²SCAN+rVV10": 1.53, "optB88-vdW": 1.23, "RPBE": 1.27}, "reaction_energy_eV": {"rev-vdW-DF2": 0.38, "r²SCAN+rVV10": 0.47, "optB88-vdW": 0.4, "RPBE": 0.34, "range": "0.13 eV, 33% of their mean size (0.09 eV without RPBE)", "signs": "agree"}, "rates": {"about": "By transition-state theory, at kT/h over the highest in free energy of the top and the two sides, with no tunnelling, diffusion or count of equivalent paths. Where two fragments meet, a constant is per site, and is to be multiplied by both coverages. The adsorbate's atoms vibrate harmonically on a rigid slab, with imaginary modes and those under 50 cm⁻¹ raised to that, which understates the entropy of what is loosely bound.", "°C": [200, 300, 400], "forward": {"rev-vdW-DF2_zero_point_change_to_the_top_eV": -0.02, "rev-vdW-DF2_prefactor_over_the_top_at_300_°C_per_s": "1.0e+13", "log10_rate_constant_per_s": {"rev-vdW-DF2": [-0.3, 2.1, 3.7], "r²SCAN+rVV10": [-3.1, -0.3, 1.7], "optB88-vdW": [0.0, 2.3, 3.9], "RPBE": [-0.4, 2.0, 3.7], "range": [3.1, 2.6, 2.2], "range_without_RPBE": [3.1, 2.6, 2.2]}}, "backward": {"rev-vdW-DF2_zero_point_change_to_the_top_eV": -0.02, "rev-vdW-DF2_prefactor_over_the_top_at_300_°C_per_s": "6.0e+12", "log10_rate_constant_per_s": {"rev-vdW-DF2": [3.6, 5.2, 6.3], "r²SCAN+rVV10": [1.6, 3.6, 5.0], "optB88-vdW": [4.1, 5.6, 6.7], "RPBE": [3.0, 4.7, 5.9], "range": [2.5, 2.0, 1.7], "range_without_RPBE": [2.5, 2.0, 1.7]}}}, "in_rev-vdW-DF2": {"apart": {"Al(hfac)*": "Al to 4 Rh; O to 2 Rh; C to 1 Rh (×3)", "Al*": "Al to 4 Rh", "hfac*": "O to 1 Rh (×2); C to 1 Rh (×2); C to 2 Rh"}, "along_the_path": {"before": {"eV_against_the_top_on_the_structures_mesh": -1.21, "parting_Al1–O2_Å": 1.9, "bonded": "Al to 4 Rh; O to 1 Rh (×2); C to 1 Rh (×2); C to 2 Rh"}, "top": {"eV_against_the_top_on_the_structures_mesh": 0.0, "parting_Al1–O2_Å": 3.49, "bonded": "Al to 2 Rh; O to 1 Rh (×2); C to 1 Rh (×2); C to 2 Rh"}, "after": {"eV_against_the_top_on_the_structures_mesh": -0.86, "parting_Al1–O2_Å": 4.85, "bonded": "Al to 4 Rh; O to 1 Rh (×2); C to 1 Rh (×2); C to 2 Rh"}}, "at_the_top": {"bonds_to_the_slab_Å": {"Al1–Rh(s)": [2.38, 2.38], "O2–Rh(s)": [2.02], "C3–Rh(s)": [2.13], "C4–Rh(s)": [2.35, 2.35], "C6–Rh(s)": [2.13], "O7–Rh(s)": [2.02]}, "own_bonds_Å": {"O2–C3": 1.33, "C3–C4": 1.47, "C4–C6": 1.47, "C6–O7": 1.33, "C6–C8": 1.54, "C8–F9": 1.36, "C8–F10": 1.36, "C8–F11": 1.35, "C3–C12": 1.54, "C12–F13": 1.36, "C12–F14": 1.36, "C12–F15": 1.35}, "bader_charge_e": 0.02, "bader_charges_e": {"Al1": 1.11, "O2": -0.99, "C3": 0.61, "C4": -0.13, "C6": 0.61, "O7": -0.99, "C8": 1.74, "F9": -0.64, "F10": -0.64, "F11": -0.61, "C12": 1.74, "F13": -0.64, "F14": -0.64, "F15": -0.61}, "work_function_eV": {"clean": 5.37, "with_it": 5.42}, "d_band_centre_of_the_bonded_atoms_when_clean_eV": -1.69, "largest_move_of_a_slab_atom_Å": 0.11, "wavenumbers_cm-1": "95i 44 52 57 60 63 71 93 148 185 186 208 222 237 281 299 305 363 376 378 456 458 493 508 545 563 601 642 684 720 763 798 892 975 1022 1058 1071 1085 1093 1159 1196 1225 1229 1350 3081", "structure_Å": "Al1 0.00 0.00 1.95; O2 -1.40 3.20 2.01; C3 -1.29 4.53 2.07; C4 0.00 5.22 2.00; H5 0.00 6.22 2.43; C6 1.30 4.52 2.07; O7 1.40 3.20 2.01; C8 2.30 5.13 3.07; F9 2.28 6.48 3.08; F10 3.57 4.74 2.80; F11 2.01 4.70 4.32; C12 -2.29 5.13 3.07; F13 -3.57 4.74 2.80; F14 -2.27 6.49 3.08; F15 -2.00 4.71 4.32; Rh(s) 1.39 -0.09 0.02; Rh(s) -1.39 -0.09 0.02; Rh(s) -1.38 2.61 0.08; Rh(s) -1.38 5.34 0.10; Rh(s) 1.38 5.34 0.10; Rh(s) 1.38 2.61 0.08"}}, "notes": ["Whatever has over nine atoms other than H is in a wider cell than the rest. Each energy is taken against its own cell's clean slab."], "run_times": ["a search for a fragment's poses with the learned potential PET-MAD (140 atoms): 1,938 s on 16 vCPUs (AMD EPYC).", "a search for a step's saddles with the learned potential PET-MAD (140 atoms): 3,651 s on 16 vCPUs (AMD EPYC).", "rev-vdW-DF2 search for a saddle and its ends in our DFT code, with the learned potential PET-MAD choosing the steps, 2 runs (140 atoms): 3,344 to 3,479 s each on 16 vCPUs (AMD EPYC, Intel Xeon).", "rev-vdW-DF2 relaxation of a slab in our DFT code (125 atoms): 209 s on 16 vCPUs (Intel Xeon).", "a run of our DFT code that needed more memory, 2 runs (125 to 140 atoms): 279 to 912 s each on 16 vCPUs (AMD EPYC, Intel Xeon).", "rev-vdW-DF2 single point on a slab in our DFT code, with a search for lower electronic states, 2 runs (125 to 140 atoms): 495 to 1,073 s each on 32 vCPUs (AMD EPYC, Intel Xeon).", "r²SCAN+rVV10 single point on a slab in our DFT code, with a search for lower electronic states, 2 runs (125 to 140 atoms): 561 to 699 s each on 16 vCPUs (Intel Xeon).", "optB88-vdW single point on a slab in our DFT code, with a search for lower electronic states, 2 runs (125 to 140 atoms): 151 to 208 s each on 16 vCPUs (AMD EPYC, Intel Xeon).", "RPBE single point on a slab in our DFT code, with a search for lower electronic states, 2 runs (125 to 140 atoms): 179 to 285 s each on 16 vCPUs (Intel Xeon).", "rev-vdW-DF2 single point on a slab in our DFT code, with a search for lower electronic states (125 atoms): 210 s on 16 vCPUs (Intel Xeon).", "searches for saddles and their ends with a learned potential, and not DFT (140 atoms): 12 s on one shared H100.", "rev-vdW-DF2 force constants of an adsorbate by finite differences in our DFT code, 3 runs (140 atoms): 1,172 to 2,597 s each on 16 vCPUs (AMD EPYC, Intel Xeon)."]}